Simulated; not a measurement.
{"material": "amorphous SiO₂/largely crystalline HfO₂ with an oxide layer of 75% Al and 25% Li", "family": "dipole layers between amorphous silica and largely crystalline hafnia", "design": {"dopant": "Al", "codopant": "Li", "share": 25}, "added_cations_1e14_per_cm2": {"Al": 5.44, "Li": 1.81}, "method": "Learned potentials made this structure. NEP89 quenched the two films, and PET-MAD relaxed them, and then, with every mass set to 25 u, melted the middle of the stack at 5000 K, held it at 3200 K for 4.5 ps, cooled it to 1400 K in 9 ps and then to 100 K, and relaxed it. r²SCAN at 500 eV (PAW, Γ point, dipole correction) then relaxed it for up to 12 steps, towards 0.12 eV/Å. Atoms tagged 0 stayed where the potentials put them, and those tagged 2 moved as one body. The undoped stacks' and crystalline oxides' values were calculated beforehand in the DFT code, with the same PAW files. A threshold shift is the vacuum step of a blank, which is the same stack with a layer of HfO₂, less this stack's.", "check_against_measurements": "This method missed its check: for six elements, differences between mean shifts were 0.32 V off, where 0.25 was allowed and predicting no change gives 0.44. That supports a large change's direction, and not its size. The other quantities are unchecked. Measured with Al alone, in other stacks: +40 mV for each 10¹⁴/cm² (Suarez-Segovia et al., IEEE Electron Device Letters), and +0.12 V for 0.56 nm of its oxide (Zheng et al., IEEE Transactions on Electron Devices, 2022). No measured shift was compared for Li.", "limits": "There is no silicon channel, gate metal or fixed charge, and the layer was put at the interface by hand. The potentials have no explicit long-range electrostatics. PET-MAD's energies favour large dipoles more than r²SCAN's do, so it probably exaggerates differences between layers. The slab's free faces can set its gap. The melt's height is fixed by an assumed volume for each oxide, which the added thickness mostly repeats.", "note": "This is one small glass. Its step scatters from glass to glass by 0.6 to 1.2 V, depending on the layer, so only the mean of many is a prediction. A state's shares are as the DFT code divides it among the atoms, and another division would give other shares.", "zero_of_the_shifts": "The blank only adds HfO₂ to HfO₂, which should shift nothing, yet its vacuum step lies 0.26 ± 0.05 V from that of the stack with no layer, for an unknown cause. So the zero of these shifts is unsure by about that much, and those from the blank were mostly more negative than the measured ones.", "threshold_shift_of_all_cells_V": {"mean": -0.305, "standard_error": 0.081, "cells": 128, "mean_from_the_stack_with_no_layer": -0.041}, "r2SCAN": {"vacuum_step_hafnia_less_silica_eV": -0.79, "slab_gap_eV": 4.209, "highest_filled_state_shares": {"Si": 0.0, "O": 0.95, "Hf": 0.05, "Al": 0.0, "Li": 0.0}, "lowest_empty_state_shares": {"Si": 0.0, "O": 0.41, "Hf": 0.59, "Al": 0.0, "Li": 0.0}, "threshold_shift_V": -0.81, "largest_force_left_eV_per_angstrom": 0.055, "dopants": {"Al": {"effective_coordination_number": 3.98, "oxygen_bond_angstrom": 1.777, "share_of_its_oxygens_on_Si": 0.5, "share_of_its_oxygens_on_Hf": 0.6}, "Li": {"effective_coordination_number": 3.2, "oxygen_bond_angstrom": 1.962, "share_of_its_oxygens_on_Si": 0.57, "share_of_its_oxygens_on_Hf": 0.71}}, "Si_O_Si_bridges": 39, "oxygens_on_one_Si": 19, "O_O_bonds": 0}, "structure_from_the_learned_potentials": {"cell_angstrom": [10.5, 10.5, 28.0], "elements": "Si Si Si Si O Si O O O O O O O O Si O Si O O O O Si Si O Si O Si Si O Si O Si O O Si O O Si Si O Si O O O Si O Si O O O O O O O O Si O O O Si O O O O O O Si O O O Si O O O O Hf Hf Hf O O Hf O Hf O Hf O O Hf O O Hf Hf O O Hf Hf O O Hf Hf O O O O Hf O O Hf O Hf O O Hf O O O O O O O Hf O O O O Hf Hf O O O O O Hf Hf O O O O O O O O Hf Hf Al O O O Li Al O O O O Al O O Al Al Li O Al", "tags": "101101010100101010011001100100000010100100011100110111110010110101011110122222222111122111122121111111221112212121212212111211212211122212122222111111111111111111", "positions_angstrom": [[7.782, 7.859, 16.915], [0.029, 0.477, 6.178], [4.016, 1.199, 10.889], [1.321, 0.986, 9.797], [0.359, 4.674, 5.538], [9.943, 3.318, 10.676], [9.82, 3.483, 7.56], [9.94, 10.078, 12.608], [0.684, 6.24, 7.748], [7.312, 10.4, 11.935], [0.181, 1.954, 5.526], [3.672, 9.9, 7.83], [0.791, 6.735, 10.181], [10.15, 7.222, 5.549], [4.211, 4.102, 9.41], [7.643, 7.976, 5.627], [10.458, 5.792, 9.123], [6.54, 6.491, 7.425], [8.519, 3.264, 5.258], [4.581, 10.348, 10.122], [4.077, 8.894, 12.971], [5.299, 6.483, 8.437], [2.772, 0.63, 7.228], [5.679, 4.004, 17.721], [8.699, 9.62, 11.657], [7.267, 3.893, 7.48], [9.726, 9.904, 8.698], [2.997, 7.721, 12.916], [4.418, 3.445, 7.929], [9.18, 8.419, 6.054], [9.658, 9.838, 5.378], [4.358, 3.107, 6.359], [4.987, 6.878, 5.347], [2.139, 1.494, 8.456], [9.793, 4.439, 13.736], [1.559, 10.446, 6.386], [6.268, 7.182, 13.795], [0.732, 6.16, 6.118], [6.57, 6.749, 5.837], [5.323, 8.014, 9.042], [3.713, 6.039, 6.009], [9.44, 8.628, 7.673], [3.912, 6.239, 7.613], [4.292, 2.744, 10.349], [4.099, 9.089, 9.174], [3.108, 6.646, 11.721], [8.556, 4.02, 8.435], [9.779, 0.637, 7.622], [4.684, 1.102, 12.369], [10.39, 5.995, 13.972], [2.232, 6.563, 5.616], [0.137, 1.883, 10.438], [5.408, 5.252, 9.509], [8.398, 8.06, 12.081], [8.498, 3.257, 9.881], [2.225, 9.354, 16.438], [7.074, 5.351, 5.187], [8.817, 5.601, 8.758], [9.885, 3.855, 12.21], [9.993, 3.36, 5.949], [0.318, 4.358, 9.807], [2.915, 5.091, 9.729], [3.708, 4.437, 5.661], [0.72, 10.033, 9.388], [3.584, 1.677, 6.27], [3.05, 6.786, 14.323], [7.146, 3.866, 5.855], [2.105, 3.843, 16.183], [2.908, 8.058, 9.616], [8.808, 9.77, 10.01], [2.434, 6.608, 10.243], [5.812, 2.971, 5.625], [9.658, 4.638, 17.04], [0.587, 6.68, 22.76], [7.59, 6.68, 22.753], [4.09, 0.061, 21.283], [5.839, 2.725, 22.383], [7.589, 0.063, 21.284], [5.839, 4.196, 20.99], [9.342, 6.724, 20.798], [9.338, 2.725, 22.39], [6.192, 0.228, 14.309], [3.981, 3.634, 16.341], [4.538, 7.99, 18.574], [5.831, 9.539, 18.511], [5.841, 6.724, 20.797], [9.34, 4.196, 20.999], [5.47, 2.248, 18.878], [1.24, 6.427, 16.49], [3.607, 2.706, 18.218], [4.951, 6.606, 15.202], [7.59, 5.311, 21.28], [7.585, 3.873, 22.81], [0.511, 0.186, 19.2], [0.59, 5.313, 21.286], [8.236, 7.022, 13.741], [8.929, 0.664, 16.725], [7.484, 5.337, 19.107], [9.306, 1.139, 18.596], [2.127, 1.298, 18.541], [2.081, 8.534, 17.808], [7.303, 2.924, 15.801], [2.336, 1.476, 20.8], [2.338, 9.449, 20.999], [7.134, 0.813, 15.968], [0.847, 5.833, 19.0], [3.704, 9.234, 15.704], [0.587, 0.063, 21.286], [5.841, 1.473, 20.8], [5.704, 6.3, 18.569], [2.336, 6.727, 20.802], [7.617, 10.495, 19.219], [4.089, 5.312, 21.282], [6.709, 6.517, 16.608], [4.091, 6.678, 22.756], [5.304, 4.681, 14.85], [9.338, 9.447, 20.994], [4.09, 3.87, 22.809], [4.016, 5.998, 16.88], [5.84, 9.445, 20.993], [3.925, 0.275, 14.299], [7.095, 7.921, 18.618], [7.752, 2.582, 18.65], [0.589, 1.43, 22.761], [2.127, 0.427, 16.804], [7.74, 4.144, 17.514], [2.339, 2.725, 22.386], [6.835, 9.269, 16.683], [7.588, 9.122, 22.811], [0.586, 9.123, 22.811], [0.437, 2.386, 17.876], [5.83, 0.962, 17.441], [2.597, 6.707, 18.381], [2.338, 7.975, 22.387], [4.09, 9.12, 22.81], [0.59, 3.873, 22.813], [9.219, 7.446, 17.639], [7.59, 1.43, 22.76], [4.01, 5.456, 19.277], [4.088, 1.428, 22.755], [2.339, 4.198, 20.997], [9.339, 1.476, 20.804], [5.84, 7.974, 22.383], [9.338, 7.974, 22.384], [10.384, 6.168, 17.571], [2.426, 0.94, 10.972], [1.05, 8.861, 15.327], [8.173, 4.918, 13.952], [5.97, 8.779, 12.566], [0.437, 3.467, 16.418], [4.265, 2.008, 15.276], [1.418, 8.118, 13.043], [4.193, 0.356, 19.198], [6.911, 2.712, 13.003], [1.22, 7.024, 14.826], [8.496, 7.98, 15.36], [2.072, 0.391, 13.806], [0.837, 9.718, 13.603], [6.794, 3.772, 14.308], [8.883, 7.964, 19.43], [10.277, 3.359, 14.786], [6.44, 1.115, 12.774]]}, "structure_after_r2SCAN": {"cell_angstrom": [10.5, 10.5, 28.0], "elements": "Si Si Si Si O Si O O O O O O O O Si O Si O O O O Si Si O Si O Si Si O Si O Si O O Si O O Si Si O Si O O O Si O Si O O O O O O O O Si O O O Si O O O O O O Si O O O Si O O O O Hf Hf Hf O O Hf O Hf O Hf O O Hf O O Hf Hf O O Hf Hf O O Hf Hf O O O O Hf O O Hf O Hf O O Hf O O O O O O O Hf O O O O Hf Hf O O O O O Hf Hf O O O O O O O O Hf Hf Al O O O Li Al O O O O Al O O Al Al Li O Al", "tags": "101101010100101010011001100100000010100100011100110111110010110101011110122222222111122111122121111111221112212121212212111211212211122212122222111111111111111111", "positions_angstrom": [[7.472, 7.779, 16.801], [0.029, 0.477, 6.178], [3.94, 1.213, 10.86], [1.284, 0.984, 9.775], [0.359, 4.674, 5.538], [9.895, 3.296, 10.652], [9.82, 3.483, 7.56], [9.706, 10.066, 12.591], [0.684, 6.24, 7.748], [7.1, 10.244, 11.856], [0.181, 1.954, 5.526], [3.672, 9.9, 7.83], [0.753, 6.743, 10.167], [10.15, 7.222, 5.549], [4.184, 4.112, 9.399], [7.643, 7.976, 5.627], [10.448, 5.784, 9.117], [6.54, 6.491, 7.425], [8.519, 3.264, 5.258], [4.517, 10.354, 10.117], [3.857, 8.898, 12.941], [5.299, 6.483, 8.437], [2.772, 0.63, 7.228], [5.378, 3.916, 17.609], [8.537, 9.546, 11.596], [7.267, 3.893, 7.48], [9.726, 9.904, 8.698], [2.788, 7.717, 12.883], [4.418, 3.445, 7.929], [9.18, 8.419, 6.054], [9.658, 9.838, 5.378], [4.358, 3.107, 6.359], [4.987, 6.878, 5.347], [2.139, 1.494, 8.456], [9.585, 4.378, 13.688], [1.559, 10.446, 6.386], [6.05, 7.098, 13.646], [0.732, 6.16, 6.118], [6.57, 6.749, 5.837], [5.307, 8.014, 9.042], [3.713, 6.039, 6.009], [9.44, 8.628, 7.673], [3.912, 6.239, 7.613], [4.237, 2.756, 10.335], [4.078, 9.084, 9.174], [3.011, 6.632, 11.712], [8.556, 4.02, 8.435], [9.779, 0.637, 7.622], [4.547, 1.1, 12.348], [10.176, 5.936, 13.895], [2.232, 6.563, 5.616], [0.081, 1.866, 10.381], [5.387, 5.256, 9.517], [8.32, 7.961, 11.965], [8.456, 3.244, 9.858], [1.915, 9.344, 16.368], [7.074, 5.351, 5.187], [8.817, 5.601, 8.758], [9.778, 3.809, 12.174], [9.993, 3.36, 5.949], [0.288, 4.352, 9.816], [2.883, 5.099, 9.696], [3.708, 4.437, 5.661], [0.712, 10.015, 9.386], [3.584, 1.677, 6.27], [2.816, 6.78, 14.277], [7.146, 3.866, 5.855], [1.792, 3.78, 16.177], [2.884, 8.05, 9.598], [8.755, 9.792, 9.973], [2.392, 6.607, 10.22], [5.812, 2.971, 5.625], [9.331, 4.605, 16.918], [0.226, 6.585, 22.64], [7.229, 6.584, 22.633], [3.729, -0.034, 21.162], [5.478, 2.63, 22.263], [7.228, -0.032, 21.164], [5.478, 4.101, 20.87], [8.98, 6.629, 20.677], [8.977, 2.63, 22.27], [5.972, 0.12, 14.23], [3.678, 3.593, 16.275], [4.192, 7.88, 18.422], [5.472, 9.44, 18.364], [5.479, 6.628, 20.677], [8.979, 4.101, 20.879], [5.168, 2.133, 18.758], [0.948, 6.373, 16.396], [3.314, 2.617, 18.11], [4.763, 6.455, 15.06], [7.229, 5.216, 21.16], [7.224, 3.778, 22.69], [0.178, 0.108, 19.09], [0.229, 5.218, 21.166], [8.02, 6.934, 13.613], [8.662, 0.546, 16.624], [7.143, 5.246, 19.001], [8.971, 1.025, 18.501], [1.767, 1.283, 18.455], [1.764, 8.481, 17.708], [7.042, 2.837, 15.711], [1.975, 1.381, 20.68], [1.977, 9.354, 20.879], [6.872, 0.733, 15.889], [0.514, 5.753, 18.874], [3.412, 9.296, 15.677], [0.226, -0.032, 21.166], [5.48, 1.378, 20.68], [5.36, 6.197, 18.452], [1.974, 6.632, 20.682], [7.254, 10.412, 19.094], [3.728, 5.216, 21.161], [6.416, 6.428, 16.484], [3.73, 6.583, 22.636], [5.092, 4.561, 14.69], [8.977, 9.352, 20.874], [3.729, 3.775, 22.688], [3.753, 5.884, 16.722], [5.479, 9.35, 20.873], [3.68, 0.257, 14.231], [6.746, 7.83, 18.494], [7.437, 2.487, 18.533], [0.228, 1.335, 22.641], [1.716, 0.405, 16.731], [7.434, 4.056, 17.423], [1.978, 2.63, 22.266], [6.544, 9.182, 16.557], [7.227, 9.026, 22.69], [0.225, 9.028, 22.691], [0.066, 2.356, 17.84], [5.509, 0.862, 17.307], [2.269, 6.627, 18.23], [1.977, 7.88, 22.267], [3.729, 9.025, 22.69], [0.228, 3.778, 22.693], [8.904, 7.398, 17.538], [7.228, 1.335, 22.639], [3.653, 5.36, 19.144], [3.727, 1.333, 22.635], [1.978, 4.102, 20.877], [8.978, 1.381, 20.683], [5.478, 7.878, 22.263], [8.977, 7.879, 22.263], [10.064, 6.123, 17.455], [2.358, 0.954, 10.964], [0.783, 8.81, 15.228], [7.956, 4.836, 13.854], [5.729, 8.742, 12.587], [0.123, 3.418, 16.38], [4.001, 1.986, 15.191], [1.207, 8.097, 12.942], [3.867, 0.262, 19.076], [6.823, 2.576, 12.924], [0.979, 6.984, 14.742], [8.21, 7.864, 15.246], [1.838, 0.361, 13.731], [0.612, 9.682, 13.543], [6.596, 3.659, 14.197], [8.511, 7.856, 19.324], [10.018, 3.28, 14.736], [6.292, 0.995, 12.717]]}, "run_times": ["melt and quench of 2 cells with the learned potential PET-MAD, 64 runs (162 atoms): 2,732 to 5,122 s each on 4 vCPUs (AMD EPYC, Intel Xeon).", "r²SCAN relaxation, 128 runs (162 atoms): 128 to 1,038 s each on 16 vCPUs (AMD EPYC, Intel Xeon).", "HSE06 single point, 4 runs (162 atoms): 562 to 957 s each on 16 vCPUs (AMD EPYC, Intel Xeon)."]}